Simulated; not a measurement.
{"formula": "Sr2ScSbO6", "space_group": "C2/m", "property": "large polarons", "method": {"name": "r²SCAN, by Fröhlich's model and Feynman's solution of it, from the band masses, the Born charges and the vibrations at Γ", "program": "dft", "known_error": "In our tests on six simple semiconductors and halides, the electrons' coupling lay within 20% of the value that follows from measurements in five (listed by Devreese, arXiv:cond-mat/0004497) and was half of it in CuCl (whose measured phonon we took from memory), and holes, edges of d or f bands and compounds of Pb, Bi or Po weren't tested."}, "notes": ["Spin–orbit coupling is left out. Where an edge is made of the levels of Sb, other than s levels, it can change that carrier's mass severalfold, and the other values change with the mass.", "Masses are in electron masses, at the polar phonons' energy from each band edge, and α is the Fröhlich coupling. The model leaves out short-range forces, which can trap a carrier whatever its α.", "Here k is in the reciprocal vectors of the cell that is given.", "The remaining notes are on the crystal's structure and ground state.", "The gap in r²SCAN is typically 20 to 30% too narrow, by our tests."], "values": {"electron_frohlich_coupling": 2.37, "electron_polaron_binding_meV": 161, "electron_polaron_mass_m_e": 0.97, "hole_frohlich_coupling": null, "hole_polaron_binding_meV": null, "hole_polaron_mass_m_e": null, "mean_longitudinal_polar_phonon_meV": 66}, "structure": {"cell": {"a": 9.837, "b": 5.686, "c": 5.719, "beta": 125.42}, "sites": [["Sr", "4i", 0.2495, 0, 0.7449], ["Sc", "2a", 0, 0, 0], ["Sb", "2d", 0, 0.5, 0.5], ["O", "4i", 0.2569, 0, 0.1962], ["O", "8j", 0.0323, 0.2556, 0.2897]], "relaxed_in": "r²SCAN", "starting_structure": "a calculated one from the Open Quantum Materials Database"}, "ground_state": {"method": "r²SCAN", "program": "dft", "energy_above_hull_meV_per_atom": 0, "magnetic_order": "none"}, "notes_on_the_results": {"notes": ["ε∞ is 3.90 and ε₀ is 19.8, and 1/ε∞ − 1/ε₀, as a mean over directions, is 0.206. The longitudinal polar modes that screen most lie between 44 and 94 meV.", "Electrons, at the zone-boundary point k = (1, 0, 0): the conductivity mass is 0.61, and α uses ⟨√m⟩² = 0.61. Summed over the polar modes, α is 2.37, and with a mean phonon of 66 meV the length √(ħ/2mω) is 9.8 Å. The polaron is bound by 161 meV, and its mass is 0.97.", "Holes, at the zone-boundary point k = (1, 0, 0): the conductivity mass is 2.0, and α uses ⟨√m⟩² = 2.7. Summed over the polar modes, α is 5.00, and with a mean phonon of 66 meV the length √(ħ/2mω) is 4.6 Å. The polaron is bound by 354 meV, and its mass is 31. With the band's anisotropy, the coupling is taken to add to the polaron's mass as α = 7.04 would in a round band. By direction and band, the masses run from about 1.2 to 49 or more, so one mass stands for them only roughly. The polaron's mass is unsure, since at so strong a coupling it rises steeply with any error in α, and the carrier may trap itself. None of these numbers for the holes counts as a value, since in r²SCAN another valley at the zone-boundary point k = (0.5, 0.5, −0.5), or a flat stretch of the band, lies within 0.05 eV of their edge, and the model leaves that out."]}, "run_times": {"this_property": ["r²SCAN DFPT Γ-point phonons, permittivity and Born charges with their ground state (10 atoms, 4×4×4 k-mesh, further k-points of its own for the field's response): 33 s on 16 vCPUs (Intel Xeon).", "r²SCAN single point with band energies, 4 runs (10 atoms, 4×4×4 k-mesh): from 4 s (bands at 7 k-points) to 6 s (bands at 105 k-points) on 4 vCPUs (AMD EPYC), summing to 18 s.", "Together these used 10 vCPU-minutes."]}}